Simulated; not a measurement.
{"formula": "RbNdS2", "space_group": "R-3m", "property": "relaxed structure and formation energy", "method": {"name": "r²SCAN+rVV10", "program": "our DFT code", "known_error": "On compounds with a large volume per atom in our tests, it missed measured formation enthalpies by 0.06 eV per atom and volumes by 1.7% on average. Its competing phases and elements may have used any of our builds. Put on one zero, their energies agreed within 0.13 meV per atom in nine of ten, but about one magnetic run in fifty ended in another state."}, "notes": ["A learned potential took the relaxation's first steps, and DFT finished it. No distortion of lower symmetry was looked for, except any that an order of spins or orbitals brings, so the crystal may be unstable against one.", "The hull is built from a list of measured and predicted phases of these elements, in the same method. Most of those were relaxed by a learned potential and then loosely by DFT, which in a few left the potential's cell as it was.", "The formation energy is relative to bcc Rb, double hcp Nd and orthorhombic S₈.", "Nd is calculated as trivalent, with its 4f electrons held in the core, so their moment and levels are left out. Its PAW file is pslibrary's, regenerated with an added f projector that was set by agreement with VASP.", "Holding 4f in the core leaves false steps in formation energy from one lanthanide to the next. The energy above the hull mostly cancels these steps. A frozen 4f shell overstates the lanthanides' contraction. In our r²SCAN tests against measured cells, insulators' volumes were typically 2% too large with Pr or Nd and 1 to 2% too small with Dy to Tm, against 0.5% too large with Y, La or Lu.", "The gap in r²SCAN+rVV10 is usually too narrow, but the 4f levels that are left out, above all Pr's and Tb's, can really lie inside a wide gap, and make the real one narrower still."], "caution": "Some of these results are doubtful; see the notes after them.", "structure": {"cell": {"a": 4.193, "c": 22.887}, "sites": [["Rb", "3a", 0, 0, 0], ["Nd", "3b", 0, 0, 0.5], ["S", "6c", 0, 0, 0.2334]], "relaxed_in": "r²SCAN+rVV10", "before_relaxation": {"source": "a measured one from the Crystallography Open Database", "space_group": "R-3m", "cell": {"a": 4.194, "c": 22.894}, "sites": [["Rb", "3a", 0, 0, 0], ["Nd", "3b", 0, 0, 0.5], ["S", "6c", 0, 0, 0.2327]]}}, "values": {"formation_energy_eV_per_atom": -2.132, "energy_above_hull_meV_per_atom": 0, "band_gap_eV": 2.53, "gap_is_direct": false, "least_direct_gap_eV": 2.97, "density_g_per_cm3": 4.2, "volume_Å3_per_atom": 29.04, "magnetic_order_without_4f_moments": "none", "dimensions_of_bonding": 3, "is_polar": false, "nearest_neighbours_Å": {"Nd–S": 2.86, "Rb–S": 3.33}, "neighbours": {"Rb": "6 S at 3.33 Å [RbS₆ octahedron, angles 78 to 102°]", "Nd": "6 S at 2.86 Å [NdS₆ octahedron, angles 86 to 94°]", "S": "3 Nd at 2.86 Å and 3 Rb at 3.33 Å"}, "lowest_mixture_of_other_formulas": [{"formula": "Nd2S3", "space_group": "Pnma", "share_of_atoms": 0.625, "formation_energy_eV_per_atom": -2.419, "structure_is_from": "the Materials Project"}, {"formula": "Rb2S", "space_group": "Fm-3m", "share_of_atoms": 0.375, "formation_energy_eV_per_atom": -1.227, "structure_is_from": "the Materials Project"}], "energy_above_that_mixture_meV_per_atom": -161}, "measured": ["Measured at 293 K: a = 4.194 Å and c = 22.894 Å (European Journal of Solid State and Inorganic Chemistry 33, 213, 1996; COD 4030793). The relaxed volume is 0.1% smaller. In the measured cell, the relaxed fractional coordinates put every atom within 0.02 Å of its measured place.", "Measured: volume 29.06 Å³/atom (293 K, diffraction)."], "notes_on_the_results": {"notes": ["Through its 6 S, Nd shares edges with 6 Nd. That count leaves out Rb.", "Another structure of this formula, one built by analogy with a form of CsNdS₂, in space group P6_3/mmc, lies 2 meV per atom above the crystal, which counts as a tie, and has nearly the same volume.", "The relaxed crystal is itself among the listed phases, one from the Materials Project, and the Materials Project or the COD lists a sample in its space group.", "No moments survive from a start with parallel spins.", "The band gap is indirect, from Γ to the zone-boundary point k = (0, 0.5, 1). The least direct gap lies at the zone-boundary point k = (0, 0.5, 1). Here k is in the reciprocal axes of the conventional cell."]}, "run_times": {"relaxation_and_ground_state": ["Our DFT code, r²SCAN+rVV10 single point, 2 runs (4 atoms): 7 s (392 k-points) and 8 s (100 k-points, spin-polarised) on 4 vCPUs (AMD EPYC).", "Our DFT code, r²SCAN+rVV10 relaxation (4 atoms, 100 k-points, 4 steps): 8 s on 4 vCPUs (AMD EPYC).", "Our DFT code, r²SCAN+rVV10 single point with band energies, 2 runs (4 atoms, 100 k-points): 5 s (bands at 8 k-points) and 7 s (bands at 68 k-points) on 4 vCPUs (AMD EPYC).", "Together these used 2.3 vCPU-minutes."]}}